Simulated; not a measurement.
{"formula": "Ti6NbPd5", "space_group": "Immm", "property": "orbital make-up of the electronic states", "method": {"name": "r²SCAN, with Löwdin's projections of the states", "program": "our DFT code", "known_error": "In our tests on 61 crystals, our DFT code and VASP agreed within 0.05 eV on a centre and 1 point on a share nine times in ten, but another choice of orbitals often changes a share by 10 to 60% of itself, and typically moves a centre by 0.1 eV, or by 0.3 for an early metal's d and 0.7 for a metal's p."}, "notes": ["Our DFT code projects the states on free atoms' orbitals, made orthogonal by Löwdin's method, and our own script averages over energy, so counts and shares are approximate.", "A shell's centre is the mean energy of the middle 80% of its filled states, over all its element's atoms, and its marks are the means around their 10% and 90% points. Its count includes its share of the bonds, so a formally empty shell has one too.", "Energies are from the Fermi level, and states are counted down to −12 eV, or −17 for Ti 3d and Nb 4d. A shell may have gaps between its marks, so its centre is a mean and needn't be a level. Weight in a distant band can pull a mark far out, and the centre too.", "Densities of states are of both spins, and are converged to about 5%, except beside narrow peaks and in dips. Those at the Fermi level are averaged over about 0.1 eV, so beside a steep edge they take in its tail.", "The rest of the states lies in shells that aren't named, such as most elements' outer s, or in no orbital, as between the atoms. Most metals' empty p shells aren't projected on, so their neighbours' counts and shares take in part of that weight."], "caution": "The crystal's structure or ground state is in some doubt; see the notes after the results.", "structure": {"cell": {"a": 4.476, "b": 6.291, "c": 13.488}, "sites": [["Ti", "4g", 0, 0.2521, 0], ["Ti", "8l", 0, 0.248, 0.3372], ["Nb", "2b", 0, 0.5, 0.5], ["Pd", "2c", 0.5, 0.5, 0], ["Pd", "4i", 0, 0, 0.1665], ["Pd", "4j", 0.5, 0, 0.3207]], "relaxed_in": "r²SCAN", "starting_structure": "a calculated one from the Alexandria database"}, "values": {"filled_shells": {"Ti 3d": {"electrons_per_atom": 2.8, "centre_eV": -2.0, "lower_mark_eV": -4.7, "upper_mark_eV": -0.2}, "Nb 4d": {"electrons_per_atom": 4.7, "centre_eV": -1.69, "lower_mark_eV": -4.3, "upper_mark_eV": -0.7}, "Pd 4d": {"electrons_per_atom": 9.2, "centre_eV": -4.11, "lower_mark_eV": -5.1, "upper_mark_eV": -2.6}}, "states_at_the_fermi_level_per_eV_per_atom": 1.04, "mean_states_per_eV_per_atom_in_ranges_from_the_fermi_level": {"−1.5 to 0 eV": 0.87, "−0.3 to 0 eV": 0.83, "0 to 0.3 eV": 1.37, "0 to 1.5 eV": 1.43}, "shares_at_the_fermi_level_percent": {"Ti 3d": 70, "Pd 4d": 14, "Nb 4d": 3, "the rest": 14}, "states_at_the_fermi_level_per_eV_per_atom_of_its_element": {"Ti 3d": 1.45, "Nb 4d": 0.33, "Pd 4d": 0.34}}, "ground_state": {"method": "r²SCAN", "program": "our DFT code", "energy_above_hull_meV_per_atom": 48, "magnetic_order": "antiferromagnetic", "kind_of_order_is_decided_in_this_method": false}, "notes_on_the_results": {"notes": ["Within 1.5 eV of the Fermi level the density of states, per eV and atom and averaged over about 0.1 eV, is highest (1.72) at +0.50 eV. Within 1.5 eV of the Fermi level it is lowest (0.61) at the lower end of that range.", "The remaining notes are on the crystal's structure and ground state.", "The magnetic order is undecided, since the lowest states are too close to rank with confidence. DFT often gives a metal weak moments that the real one lacks, so this one's may not be real."]}, "run_times": {"this_property": ["Our DFT code, r²SCAN single point with density of states (24 atoms, 9×9×9 k-mesh, 16×16×16 k-mesh for the density of states, spin-polarised): 12 min on 16 vCPUs (AMD EPYC)."]}}